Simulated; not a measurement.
{"formula": "Li4TaNb3O12", "space_group": "R3", "property": "point defect", "of": {"defect": "F on O's site", "site": ["O", "9b", 0.0099, 0.3783, 0.4732]}, "method": {"name": "r²SCAN supercell at one k-point, searched from several starting structures in PBEsol, relaxed in VASP, given its energies by single points in our DFT code, corrected for its size, and set against HSE06's band edges, with VASP's changes of energy in a larger supercell of 220 atoms", "program": "VASP 6.6.1 for the supercells' structures, with our DFT code for their energies, our DFT code for the band edges and the permittivity, and pydefect 0.10.1 for the correction", "known_error": "Twenty donors' levels were 0.15 eV from measured ones on average, but the seven deeper than 0.1 eV were 0.4 off and the worst 1.4; formation energies were 0.5 eV off for Schottky and Frenkel pairs, nearly all in halides, and a like calculation of neutral oxygen vacancies was 0.8 eV off; those tests had no larger supercell. All those tests but the oxygen vacancies' had VASP's energies for the supercells, and not our DFT code's. The cells weren't relaxed again in our DFT code, which would usually change the energies only slightly. A capture's relaxation and emission peak are more sensitive to that."}, "notes": ["The remaining notes are on the crystal's structure and ground state.", "In a wide-gap oxide of Ti, V, Nb, Ta, Mo or W, the gap in r²SCAN is typically 0 to 15% below the measured edge of absorption, by our tests."], "caution": "Some of these results are doubtful; see the notes after them.", "structure": {"cell": {"a": 5.137, "c": 27.725}, "sites": [["Li", "3a", 0, 0, 0], ["Li", "3a", 0, 0, 0.248], ["Li", "3a", 0, 0, 0.4984], ["Li", "3a", 0, 0, 0.7486], ["Ta", "3a", 0, 0, 0.3573], ["Nb", "3a", 0, 0, 0.1076], ["Nb", "3a", 0, 0, 0.6077], ["Nb", "3a", 0, 0, 0.8577], ["O", "9b", 0.0099, 0.3783, 0.4732], ["O", "9b", 0.0105, 0.6318, 0.723], ["O", "9b", 0.0101, 0.6316, 0.2232], ["O", "9b", 0.0108, 0.3799, 0.9732]], "relaxed_in": "r²SCAN", "starting_structure": "an ordered model of a disordered alloy, made by putting other elements into a structure from the Materials Project or the Crystallography Open Database and relaxing it with the learned potential PET-OMat"}, "values": {"host_band_gap_eV": 5.03, "stable_charges": [1, 0], "further_charges_may_be_stable": true, "transition_levels": [{"charges": "+1/0", "above_valence_band_eV": 4.37, "below_conduction_band_eV": 0.66, "kind": "electron localised at the defect"}], "formation_energy_with_fermi_level_at_valence_band_top_eV": {"+1": -3.57, "0": 0.8}, "formation_energy_with_fermi_level_in_mid_gap_eV": -1.06, "growth_for_these_energies": {"favours_the_defect": "most", "chemical_potentials_from_elements_at_0_K_eV": {"F": -4.33, "O": -3.55}, "in_equilibrium_with": ["solid LiTaO₃ from the Materials Project", "solid LiF from the Materials Project", "solid LiNb₃O₈ from the Materials Project", "solid LiNbO₂ from the Materials Project"]}, "unpaired_electrons": {"+1": 0, "0": 1}, "capture_of_a_carrier": {"charge_before": 0, "captures": "hole", "zero_phonon_line_eV": 4.37, "relaxation_energy_eV": 0.89, "mean_phonon_energy_meV": 85, "huang_rhys_factor": 10.4, "classical_barrier_to_nonradiative_capture_eV": 3.42, "emission_peak_if_radiative_eV": 3.48, "emission_width_at_300_K_eV": 0.67}}, "ground_state": {"method": "r²SCAN", "program": "our DFT code", "energy_above_hull_meV_per_atom": 1, "magnetic_order": "none"}, "notes_on_the_results": {"notes": ["Charges from +1 to −1 were calculated, in a supercell of 80 atoms whose images lie 10.3 Å apart. There, at one mean-value k-point, away from Γ, VASP relaxed 36 defect structures with PBEsol, and then, with r²SCAN, the best at each charge that the defect held. A relaxation stops, often at its first step in the second functional, once it is predicted to gain under 4 meV more in the first or 8 meV in the second, and that gain is counted. One that runs out of steps may have up to 50 meV left. The size correction (after Kumagai and Oba) uses a static permittivity of 26 to 41 by axis. Each of three sites of O had its own search through the charges. The numbers here are for the site O1, on which the defect costs least in r²SCAN, to within 0.05 eV, at a charge of 0. Of the four sites that O has, only three were calculated.", "Aligned by the mean electrostatic potential, HSE06's valence-band top lies 0.72 eV below r²SCAN's, and its conduction-band bottom 0.37 eV above r²SCAN's, whose gap is 3.94 eV with the supercell's settings. These values leave out spin–orbit coupling, which narrows the ground state's gap by 0.05 eV. Unless it is said below, a deep level stays put while those edges move, so its depth changes by that edge's shift.", "The formation energies and levels are from single points in our DFT code with r²SCAN, at the same k-point, on the structures that VASP relaxed: the perfect cell's and the defect's at charges of +1 and 0, and also as the trapped electron distorts it. The elements' energies are our DFT code's too, as the chemical potentials are. The structures, the spins, the orbitals that decide which states count, the changes in the larger supercell and the relaxation that follows a capture are VASP's. So are r²SCAN's own gap and band edges above, and the energy by which the perfect crystal traps a carrier, which therefore compares only roughly with the energies here. Any other structure's energy is VASP's, plus the two codes' difference at the nearest of those charges.", "With r²SCAN, VASP also relaxed the states that are stable or nearly so in a larger supercell, of 220 atoms whose images lie 13.6 Å apart, and corrected them likewise. That changed their energies by −0.01 eV at +1 and −0.01 eV at 0 with the electron trapped. The results include those changes, while the structures, the relaxation that follows a capture and any other state's energy are the first cell's. Counting from the valence-band top, the first cell alone gave (+1/0) at 4.37 eV.", "At the level (+1/0) the electron is localised on a single Nb (one with 1 F and 5 O neighbours). Its energy is taken from the orbital that it fills, in the distorted cell with that orbital empty, since r²SCAN would spread it out, and moves with the conduction-band bottom from r²SCAN to HSE06. It isn't known whether the defect can turn negative, since no starting structure put a second electron into the first one's distortion.", "At a charge of +1, it has 2 Li at 2.02 to 2.35 Å and 2 Nb at 2.15 to 2.26 Å, where O had 2 Nb at 1.88 to 2.12 Å and 2 Li at 2.04 to 2.25 Å. At a charge of 0 the defect has the localised electron. 70% of its orbital is on one Nb, with 8% on another Nb nearby. The first Nb's 5 bonds to O, of 1.88 to 2.10 Å, lengthen by between 0.00 and 0.12 Å, and its bond to F, of 2.15 Å, hardly changes.", "These energies put the crystal 1 meV per atom above its competing phases of other formulas, which is within the functional's error, so it is taken as level with them, which narrows the chemical potentials' range or fixes them.", "At a charge of 0 the defect can capture a hole from the valence-band top, which frees 4.37 eV. The atoms then move, by 1.7 amu^½ Å in mass-weighted distance, and give 0.89 eV to phonons, so the emission peaks at 3.48 eV. Of that relaxation, 0.37 eV is the correction for the cell's size, mostly for the ions' polarisation beyond it. The motion and its forces are only those within the cell. By the forces that set off that motion, the phonons' mean energy is 85 meV, and so the Huang–Rhys factor is 10. That makes the band 0.65 eV wide at half its height in the cold, and 0.67 eV at 300 K. The two states' parabolas cross 3.4 eV up, which is the classical barrier to capture without light. Any error in HSE06's gap passes into these energies. Stiff modes rule the phonons' mean energy, so the Huang–Rhys factor is a lower bound. The hole is taken from its band's edge, though by this method it first traps itself in this crystal, by 0.73 eV, which would lower the zero-phonon line by as much. In our tests in GaN, this method's emission peaks were 0.15 to 0.9 eV too low.", "At a charge of −1 the extra electrons spread widely from each of the search's usual starting structures that settled in PBEsol, whose conduction band lies too low. So four distorted starting structures were relaxed again at a k-point where that band lies 0.13 eV higher. None gave a settled structure with those electrons localised in the gap. A DX centre isn't ruled out.", "The levels on the other sites are only for information, and are from r²SCAN's energies in the first supercell, counted from HSE06's valence-band top. On O2 it costs 0.05 eV more in mid-gap, and has (+1/0) at 4.73 eV. On O4 it costs 0.09 eV more in mid-gap, and has (+1/0) at 4.34 eV.", "By this method an electron also traps itself in the perfect crystal, by 0.44 eV, so no more than the rest of its depth binds it to the defect.", "F₂ and O₂ are taken as no richer than at 1000 K and 1 bar, and all else is at 0 K. With the Fermi level less than 3.57 eV above the valence-band top its energy is below zero, so it would form until it had pushed the Fermi level back.", "Only the nearest neighbours are listed, so longer bonds may be left out. An element's sites are numbered in the order in which the structure lists them. In such a compound of Nb and Ta, HSE06's gap may be too wide as well as too narrow, and the levels' depths err with it. The edges' error also passes into the formation energies of charged states, and of those with a shallow or localised carrier."]}, "run_times": {"this_property": ["Our DFT code, r²SCAN single point, 5 runs: from 5 s (20 atoms, 49 k-points) to 50 s (80 atoms, 1 k-point, spin-polarised) on 4 vCPUs, summing to 1.9 min.", "Our DFT code, HSE06 single point with band energies (20 atoms, 32 k-points, bands at 6 k-points): 65 s on 16 vCPUs (AMD EPYC).", "Our DFT code, r²SCAN single point with band energies, 2 runs (20 atoms, 108 k-points): 17 s (bands at 4 k-points) and 39 s (bands at 14 k-points) on 4 vCPUs.", "Our DFT code, r²SCAN DFPT Γ-point phonons, permittivity and Born charges with their ground state (20 atoms, 49 k-points, further k-points of its own for the field's response): 37 s on 16 vCPUs (AMD EPYC).", "pydefect, finite-size charge corrections, 48 runs: 2 to 4 s each on 4 vCPUs, summing to 1.7 min.", "Its runs, timed or not, include those on the perfect crystal, and any on an element, but not those behind its hull of competing phases."]}}